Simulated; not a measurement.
{"formula": "Y2ZrZn3", "space_group": "P-3m1", "property": "electric field gradients and quadrupole couplings", "method": {"name": "r²SCAN", "program": "dft", "known_error": "In our tests on 74 crystals, none a known magnet or with a U, 83 quadrupole couplings lay typically 10% from the measured ones, but small ones can be far off, and in four salts with nearly degenerate d orbitals Fe's Mössbauer splittings were mostly 1.6 to 3 times too large."}, "notes": ["The gradients are for atoms at rest. Vzz is the tensor's principal value of largest size. A coupling is the size of eQVzz/h, for the isotope's tabulated quadrupole moment Q (Stone, IAEA, INDC(NDS)-0833, 2021). A site's number counts its element's sites in the structure's order.", "The gradients are those of the magnetic state, whose order, uneven filling of the orbitals or slight distortion can give a site a gradient or an asymmetry that the structure's symmetry forbids. Where it makes a site's atoms differ, the largest is given. An NQR line leaves out the hyperfine field of that order, which would split it.", "The remaining notes are on the crystal's structure and ground state.", "r²SCAN can give a metal moments that are too large, or that the real one lacks, and can choose the wrong order."], "caution": "Some of these results are doubtful; see the notes after them.", "values": {"sites": {"Y": {"Vzz_1e21_V_per_m2": 0.99, "asymmetry": 0.14}, "Zr": {"Vzz_1e21_V_per_m2": -2.11, "asymmetry": 0.02, "isotope": "91Zr", "quadrupole_coupling_size_MHz": 8.96, "highest_NQR_line_MHz": 2.69}, "Zn1": {"Vzz_1e21_V_per_m2": -2.67, "asymmetry": 0.14, "Vzz_axis": "along c (towards a neighbouring Zr)", "isotope": "67Zn", "quadrupole_coupling_size_MHz": 7.89, "highest_NQR_line_MHz": 2.36}, "Zn2": {"Vzz_1e21_V_per_m2": 1.29, "asymmetry": 0.01, "Vzz_axis": "along c (towards a neighbouring Y)", "isotope": "67Zn", "quadrupole_coupling_size_MHz": 3.81, "highest_NQR_line_MHz": 1.14}}}, "structure": {"cell": {"a": 4.923, "c": 6.046}, "sites": [["Y", "2d", "1/3", "2/3", 0.3221], ["Zr", "1a", 0, 0, 0], ["Zn", "1b", 0, 0, 0.5], ["Zn", "2d", "1/3", "2/3", 0.8338]], "relaxed_in": "r²SCAN", "starting_structure": "a calculated one from the Alexandria database"}, "ground_state": {"method": "r²SCAN", "program": "dft", "energy_above_hull_meV_per_atom": 49, "magnetic_order": "antiferromagnetic"}, "notes_on_the_results": {"notes": ["At Y and Zr, a coarser mesh of k-points may change the gradient by up to a quarter, or by 0.04 × 10²¹ V/m² where it is small.", "The remaining notes are on the crystal's structure and ground state.", "In its magnetic order, a distortion strains the crystal by up to 0.3% and shifts atoms by up to 0.01 Å, which is averaged out in the structure that is given."]}, "run_times": {"this_property": ["r²SCAN single point with electric field gradients, 2 runs (12 atoms, spin-polarised): 48 s (320 k-points) and 1.7 min (864 k-points) on 16 vCPUs (AMD EPYC)."]}}